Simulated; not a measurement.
{"step": "H in the N vacancy → the vacancy + H on a nearby anion, in a cell of charge +2", "site": "a vacancy of N", "place": "1.2 Å into the amorphous Si₃N₄ from interface 1, the metal face, (0001), of Al₀.₂₅Ga₀.₇₅N under Si₃N₄", "stack": "Si₃N₄ on the polar faces of Al₀.₂₅Ga₀.₇₅N", "series": ["the reactions of one N vacancy (at N253, a vacancy of N) in a stack of Si₃N₄ on the polar faces of Al₀.₂₅Ga₀.₇₅N, by the reagent", "the step H in the N vacancy → the vacancy + H on a nearby anion, in a cell of charge +2, at the N vacancy of amorphous Si₃N₄ in a stack of Si₃N₄ on the polar faces of Al₀.₂₅Ga₀.₇₅N, by its depth at interface 1, the metal face, (0001), of Al₀.₂₅Ga₀.₇₅N under Si₃N₄", "H in the N vacancy → the vacancy + H on a nearby anion, in a cell of charge +2, at the vacancy that N253 leaves in a stack of Si₃N₄ on the polar faces of Al₀.₂₅Ga₀.₇₅N, and in stacks of the same bonding, by the channel's share of Al"], "model": "The clean cell has 292 atoms and is 11.5 × 11.5 Å in the plane. It repeats 12 Å of Al₀.₂₅Ga₀.₇₅N and 11 Å of amorphous Si₃N₄, with no vacuum. In the plane the Al₀.₂₅Ga₀.₇₅N has r²SCAN's lattice constant of GaN (a = 3.184 Å). About a quarter of each plane's cations are Al, at random, but its band edges are an ordered alloy's. The film is one small network of about 3.0 g/cm³, which stands in for the glass. 10% of its atoms are H, which its band edges and permittivity leave out. Interface 1 has ten Ga–N and three Al–N bonds to the film. Interface 2 has seven N–Si bonds to the film, with three threefold N atoms left unbonded to it. Both faces' bonding was chosen by counting electrons, to fill every bond and to offset the crystal's polarisation. In r²SCAN the highest filled level, which lies mostly on N in the film, is 0.5 eV over the channel's valence edge. The cell has one twofold N atom, five fourfold N atoms and one fivefold Si atom. The cell has the bonds of a model of Si₃N₄ on the polar faces of GaN. That is one of 48 networks that were annealed by switching bonds under a model of springs, with 21 H atoms on chosen sorts of site. The learned potential PET-MAD relaxed the lowest, and r²SCAN chose among eight for a low energy, a clean gap, a small field in the channel and a usual density. The cell was aged until 47 anneals and pushes with PET-MAD proposed nothing that r²SCAN put 0.01 eV lower. r²SCAN then relaxed its atoms and its period. A real interface has many local structures, and this is only one.", "method": "Plane-wave PAW DFT in our DFT code, with waves that fade out about a cutoff of 510 eV and end at 561, the one k-point (¼, ¼, ¼) and 0.01 eV of Gaussian smearing. A model of springs sketched routes for this step, with its possible partners and the sides from which they meet. A learned potential followed those, and proposed 4 routes. The meta-GGA r²SCAN took a single point at each one's top, and relaxed the ends of each, with all atoms free in a fixed lattice. It ran a climbing-image nudged elastic band of five inner images on 3 of them, and the one with about the lowest top is given, with a preference for the named bonds and for low ends. The screened hybrid HSE06 then relaxed that route's ends and band again. The values in the double range-separated hybrid HISS are single points on HSE06's structures. A charge's periodic images are removed by this study's own solution of Komsa and Pasquarello's model for layered dielectrics. A band edge is the bulk's in the same functional, lined up by the potential in its layer. Every functional's start, top and end were solved with a search for lower electronic states. This is one step at one site of one model, and another mechanism can be lower. The energies have no vibrations, tunnelling or temperature.", "known_errors": "Against 10 measured activation energies of H₂'s reaction with dangling bonds and of the H's loss, with zero-point terms, HSE06 was 0.35 eV off on average (16% of their size). That missed our marks, but beat predicting no change between like cases. The others' mean misses were: HISS 0.36 eV (17%), r²SCAN 0.39 eV (18%). At the Si and Ge of a channel, its barriers counted from H₂ in the gas were on average 0.33 eV too low (21%), and its energies to free an H atom 0.48 eV too high (18%). Some of the measured barriers count from H₂ dissolved in the oxide, which could move that first error by 0.1 eV (6%) either way. Those are all in Si, SiGe, SiC or SiO₂, and no other material's, passivant's or step's energy was checked. In 162 cases drawn at random, a wider search from another seed found a top over 0.1 eV lower in r²SCAN for 11, by up to 1.05 eV (65% of its barrier). In 124 cases, VASP's r²SCAN barrier on the same structures differed by 0.01 eV on average (0.9%).", "notes": ["In HSE06 and r²SCAN the top still has the end's bonds unstretched. They change between other images, where a top of their own wasn't climbed, and could be higher.", "In HSE06 the path passes a well of at least 0.65 eV, so it is more than one step, and only one of its tops was climbed.", "In r²SCAN the path passes a well of at least 0.45 eV, so it is more than one step, and only one of its tops was climbed.", "In r²SCAN another route's end, with the products placed otherwise, lies 0.22 eV under this one's, so the barrier from there is that much higher."], "conventions": "The reaction energy is the end's less the start's. Each is this route's own local minimum, with the reactants or the products side by side, and their lowest form can lie well under it. Atoms keep their numbers in the clean stack, but for added ones and the site's own H, which follow those, and z runs across the layers. Each near atom is given in one periodic image, so a bond may cross the cell's edge. An IAO charge is an atom's charge in our DFT code's intrinsic atomic orbitals. This thin cell's gap is wider than the bulk's, so it can hold a carrier on atoms that it would leave in a thick layer.", "bonds_in_HSE06": {"broken": ["Ga149–H293", "Si198–H293", "Si211–N286"], "formed": ["N243–H293"]}, "barrier_eV": {"HSE06": 2.56, "HISS": 2.63, "r²SCAN": 2.52}, "reverse_barrier_eV": {"HSE06": 2.44, "HISS": 2.42, "r²SCAN": 2.4}, "reaction_energy_eV": {"HSE06": 0.12, "HISS": 0.21, "r²SCAN": 0.12}, "agreement_of_the_functionals": {"spread_of_the_barrier": "0.11 eV, or 4% of HSE06's barrier", "all_give_the_reaction_energy_one_sign": true}, "paths": {"HSE06": {"distance_along_it_angstrom": [0.0, 1.08, 2.26, 3.09, 4.27, 5.56, 6.59], "uncorrected_energy_eV": [0.0, 0.23, 2.39, 1.75, 2.52, 1.49, 0.06], "lengths_angstrom": {"Ga149–H293": [1.95, 2.02, 2.06, 2.3, 2.77, 3.89, 4.27], "Si198–H293": [1.56, 1.6, 1.65, 1.98, 1.89, 2.23, 2.34], "Si211–N286": [2.02, 2.83, 3.17, 3.12, 2.85, 2.87, 3.26], "N243–H293": [2.59, 2.54, 1.5, 1.02, 1.02, 0.99, 1.03]}}, "r²SCAN": {"distance_along_it_angstrom": [0.0, 0.95, 2.11, 2.94, 4.01, 5.27, 6.28], "uncorrected_energy_eV": [0.0, 0.17, 2.23, 1.78, 2.49, 1.57, 0.07], "lengths_angstrom": {"Ga149–H293": [1.92, 1.93, 1.99, 2.3, 2.74, 3.83, 4.26], "Si198–H293": [1.57, 1.6, 1.63, 1.95, 1.87, 2.19, 2.34], "Si211–N286": [2.04, 2.76, 3.13, 3.11, 2.93, 2.96, 3.25], "N243–H293": [2.6, 2.54, 1.55, 1.03, 1.03, 1.0, 1.03]}}}, "hydrogen's_vibrations_in_r²SCAN": {"moving_atoms_with_all_others_held": ["H293"], "harmonic_modes_per_cm": {"start": [782, 1040, 1741], "top": [687, 843, 3145], "end": [866, 1180, 3053]}, "note": "The top's unstable mode needs atoms that are held here, so it isn't among these, and the top's zero-point term keeps a mode too many.", "zero_point_energy_to_add_eV": {"barrier": {"H": 0.069, "D": 0.049}, "reverse_barrier": {"H": -0.026, "D": -0.019}, "reaction_energy": {"H": 0.095, "D": 0.067}}}, "rates": {"about": "Estimates as (kT/h) exp(−barrier/kT), with any zero-point term above, and with no entropy or tunnelling. They are for atoms that already lie as at that end, so the supply of a reactant isn't in them. A barrier under 0.15 eV has none, nor has a path with no top between its ends, or an end that is held or that lies over a dip. The isotope ratio is from the harmonic partition functions of the modes above. An error of 0.1 eV is a factor of 18 at 125 °C, and of 6 at 400 °C.", "forward at 125 °C": {"log10_per_second": {"HSE06": -20.4, "HISS": -21.2, "r²SCAN": -19.9}, "spread_in_decades": 1.3, "rate_over_that_with_D_for_every_moving_H": 0.5}, "forward at 400 °C": {"log10_per_second": {"HSE06": -6.5, "HISS": -7.1, "r²SCAN": -6.2}, "spread_in_decades": 0.9, "rate_over_that_with_D_for_every_moving_H": 0.7}, "reverse at 125 °C": {"log10_per_second": {"HSE06": -17.6, "HISS": -17.4, "r²SCAN": -17.1}, "spread_in_decades": 0.5, "rate_over_that_with_D_for_every_moving_H": 1.2}, "reverse at 400 °C": {"log10_per_second": {"HSE06": -4.9, "HISS": -4.8, "r²SCAN": -4.6}, "spread_in_decades": 0.3, "rate_over_that_with_D_for_every_moving_H": 1.1}}, "electrons_in_HSE06": {"gap of Al₀.₂₅Ga₀.₇₅N, eV": 3.72, "start": {"iao_charges": {"H293": -0.19, "Si211": 1.46, "Si198": 1.37, "Ga149": 0.86, "N243": -1.07}, "localised orbitals over the valence edge of Al₀.₂₅Ga₀.₇₅N": [{"eV": 4.53, "spin": "both", "filling": 0.0, "largest_shares": {"Ga149": 0.12, "H293": 0.1, "N123": 0.04, "Si198": 0.04}}]}, "top": {"iao_charges": {"H293": 0.21, "Si211": 1.46, "Si198": 0.9, "Ga149": 0.72, "N243": -0.94}, "localised orbitals over the valence edge of Al₀.₂₅Ga₀.₇₅N": [{"eV": 2.84, "spin": "both", "filling": 0.0, "largest_shares": {"Si198": 0.27, "Si211": 0.15, "Ga149": 0.05, "N238": 0.05}}]}, "end": {"iao_charges": {"H293": 0.31, "Si211": 1.32, "Si198": 1.09, "Ga149": 0.64, "N243": -0.91}, "localised orbitals over the valence edge of Al₀.₂₅Ga₀.₇₅N": [{"eV": 2.94, "spin": "both", "filling": 0.0, "largest_shares": {"Si211": 0.31, "Si198": 0.19, "N276": 0.08, "Ga149": 0.07}}]}}, "ends_in_HSE06": {"start": [{"atom": "H293", "bonds_angstrom": {"Si198": 1.561, "Ga149": 1.947}, "bond_angles_degrees": [125.3]}, {"atom": "Si211", "bonds_angstrom": {"N276": 1.668, "N275": 1.72, "N151": 1.853, "N286": 2.017}, "bond_angles_degrees": [84.8, 106.9, 108.2, 109.7, 115.0, 130.7]}, {"atom": "Si198", "bonds_angstrom": {"H293": 1.561, "N243": 1.698, "N238": 1.703, "N262": 1.745}, "bond_angles_degrees": [101.6, 105.4, 106.1, 109.7, 109.8, 123.5]}, {"atom": "Ga149", "bonds_angstrom": {"N133": 1.897, "N135": 1.906, "N123": 1.915, "H293": 1.947}, "bond_angles_degrees": [93.4, 94.5, 114.8, 115.3, 116.8, 118.2]}, {"atom": "N243", "bonds_angstrom": {"Si208": 1.671, "Si198": 1.698, "Ga146": 1.952}, "bond_angles_degrees": [109.4, 114.2, 126.8]}], "end": [{"atom": "H293", "bonds_angstrom": {"N243": 1.033}}, {"atom": "Si211", "bonds_angstrom": {"N276": 1.681, "N275": 1.709, "N151": 1.783}, "bond_angles_degrees": [112.2, 112.5, 119.9]}, {"atom": "Si198", "bonds_angstrom": {"N238": 1.728, "N262": 1.746, "N243": 1.842}, "bond_angles_degrees": [99.2, 103.2, 118.5]}, {"atom": "Ga149", "bonds_angstrom": {"N135": 1.927, "N133": 1.935, "N123": 1.957}, "bond_angles_degrees": [109.2, 111.5, 113.6]}, {"atom": "N243", "bonds_angstrom": {"H293": 1.033, "Si208": 1.73, "Si198": 1.842, "Ga146": 2.078}, "bond_angles_degrees": [98.4, 104.5, 105.4, 111.0, 115.3, 120.1]}]}, "near_atoms_in_HSE06_angstrom": {"start": {"H293": [1.07, 1.67, -0.02], "N243": [-0.24, -0.56, 0.12], "Si198": [-0.21, 1.05, 0.64], "Si208": [0.76, -1.8, 0.62], "Ga146": [-0.63, -0.79, -1.78], "N238": [-1.59, 1.87, 0.08], "N151": [2.51, -1.25, 0.2], "N133": [-0.19, 0.99, -2.42], "Ga149": [1.55, 1.52, -1.9], "N262": [-0.01, 1.52, 2.31], "N169": [0.73, -2.07, 2.28], "H170": [0.57, -1.3, 2.92], "Si211": [3.56, -0.14, 1.24], "Ga147": [-1.56, 2.22, -1.81], "N130": [0.72, -2.06, -2.37], "Si200": [-3.07, 1.22, 0.69], "N290": [-3.55, -0.29, 0.09], "N266": [0.5, -3.41, 0.06], "N275": [2.6, 0.36, 2.58], "H158": [-2.04, -2.97, 0.63], "N123": [2.94, 0.27, -2.34], "Si202": [-1.47, 2.23, 2.92], "N135": [2.03, 3.36, -2.08], "N157": [-3.0, -3.23, 0.38], "Si214": [-4.04, -1.74, 0.82], "N276": [4.56, 0.74, 0.23], "H156": [0.77, 4.62, 1.02], "N286": [4.68, -1.09, 2.64]}, "top, those over 0.1 Å from the start": {"H293": [0.0, 0.0, 0.0], "N243": [-0.53, -0.87, -0.02], "Si198": [0.02, 1.78, 0.64], "Si208": [0.62, -1.93, 0.55], "Ga146": [-0.71, -0.89, -1.91], "N238": [-1.57, 1.98, 0.1], "N151": [2.28, -1.18, 0.11], "Ga149": [1.49, 1.5, -1.79], "N262": [0.03, 1.74, 2.35], "H170": [0.49, -1.29, 2.82], "Si211": [3.1, 0.13, 0.97], "N130": [0.68, -2.14, -2.44], "N266": [0.5, -3.52, 0.01], "N276": [4.42, 0.76, 0.21], "N286": [4.84, -1.12, 2.86]}, "end, those over 0.1 Å from the start": {"H293": [-1.45, -0.75, 0.4], "N243": [-0.46, -0.6, 0.14], "Si198": [-0.09, 1.14, 0.6], "Si208": [0.62, -1.87, 0.59], "Ga146": [-0.66, -0.8, -1.92], "N151": [2.2, -1.17, 0.09], "Ga149": [1.53, 1.49, -1.69], "Si211": [2.82, 0.34, 0.82], "N290": [-3.4, -0.33, 0.11], "N266": [0.38, -3.44, 0.03], "N275": [2.54, 0.41, 2.5], "H158": [-2.01, -3.07, 0.6], "N276": [4.33, 0.77, 0.2], "N286": [4.87, -1.12, 2.89]}}, "other_routes_in_r²SCAN": ["Its top lies 0.05 eV under the given one's.", "Its top lies 0.06 eV over the given one's."], "run_times": ["r²SCAN relaxation in our DFT code (292 atoms): 58 s on 16 vCPUs (AMD EPYC).", "r²SCAN single point with a search for lower states in our DFT code, 4 runs (292 atoms): 137 to 206 s each on 16 vCPUs (AMD EPYC, Intel Xeon).", "sketches of the reaction's routes from a model of springs: 4 s on 2 vCPUs (AMD EPYC).", "searches for saddles and their ends with a learned potential, and not DFT (292 atoms): 37 s on one shared H100.", "r²SCAN single point in our DFT code, 4 runs (292 atoms): 39 to 81 s each on 16 vCPUs (AMD EPYC, Intel Xeon).", "r²SCAN relaxation of a reaction's end in our DFT code, 8 runs (292 atoms): 78 to 236 s each on 16 vCPUs (AMD EPYC, Intel Xeon).", "r²SCAN elastic band in our DFT code, 3 runs (292 atoms): 799 to 1,835 s each on 16 vCPUs (AMD EPYC, Intel Xeon).", "HSE06 relaxation in our DFT code (292 atoms): 342 s on 16 vCPUs (AMD EPYC).", "HSE06 single point with a search for lower states in our DFT code, 4 runs (292 atoms): 33 to 44 s each on one H200.", "HSE06 relaxation of a reaction's end in our DFT code, 2 runs (292 atoms): 14 to 15 s each on one H200.", "HSE06 elastic band in our DFT code (292 atoms): 92 s on one H200.", "HISS single point with a search for lower states in our DFT code, 4 runs (292 atoms): 48 to 59 s each on one H200.", "r²SCAN displacements of hydrogen in our DFT code, 3 runs (292 atoms): 147 to 342 s each on 16 vCPUs (AMD EPYC, Intel Xeon)."]}